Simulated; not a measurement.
{"formula": "Gd2Ti2O7", "space_group": "Cmc2_1", "property": "surface energy and band edges", "of": {"face": "(0 1 0)", "termination": "O, with Gd at 0.44 Å beneath it as cut"}, "method": {"name": "r²SCAN on a slab, with HSE06 for the band edges that are marked so", "program": "dft", "known_error": "Magnets with a gap are untested, and on ten faces of other crystals ionisation energies were on average 0.8 eV too low in r²SCAN and 0.4 eV off in HSE06, and up to 1.7 and 1.1 too low."}, "notes": ["The slab was started in the crystal's magnetic order, and no other was tried at the face.", "The moments are sizes, for each element's outermost atoms, however deep those lie. Each is within a sphere whose radius is about 0.4 of its atom's shortest bond, so a change in that bond at the face changes the value by that alone.", "The cut breaks 19.0 Gd–O (2.35 to 2.63 Å) bonds per nm², for the two new faces together.", "The slab's atoms weren't shaken in DFT, so any distortion that orders the orbitals at the face may have been missed. In our tests with a U on six faces whose ions have a choice of orbitals, shaking lowered two surface energies, by 12 and 23%.", "The slab is bare and stoichiometric. A learned potential (PET-OMat, with Tb for Gd) chose its cut and starting positions, from which r²SCAN relaxed it, with its middle held. A reconstruction may have been missed.", "The remaining notes are on the crystal's structure and ground state.", "In a wide-gap oxide of Ti, V, Nb, Ta, Mo or W, the gap in r²SCAN is typically 0 to 15% below the measured edge of absorption, by our tests.", "r²SCAN can choose the wrong magnetic order, or give one to a crystal that really has none."], "caution": "The crystal's structure or ground state is in some doubt; see the notes after the results.", "structure": {"cell": {"a": 3.755, "b": 25.129, "c": 5.617}, "sites": [["Gd", "4a", 0, 0.0476, 0], ["Gd", "4a", 0, 0.2049, 0.4392], ["Ti", "4a", 0, 0.3374, 0.495], ["Ti", "4a", 0, 0.4346, 0.0245], ["O", "4a", 0, 0.0474, 0.5781], ["O", "4a", 0, 0.149, 0.0568], ["O", "4a", 0, 0.2776, 0.7018], ["O", "4a", 0, 0.2983, 0.2292], ["O", "4a", 0, 0.3731, 0.8814], ["O", "4a", 0, 0.4107, 0.3606], ["O", "4a", 0, 0.4814, 0.7585]], "relaxed_in": "r²SCAN", "starting_structure": "a guess, made by putting other elements into another crystal's structure, and relaxing or resizing it with learned potentials", "slab": {"atoms": 44, "thickness_A": 25.1, "surface_cell": {"a": 3.75, "b": 5.62, "gamma": 90.0}}}, "values": {"surface_energy_J_per_m2": 0.73, "ionisation_energy_eV": 6.82, "electron_affinity_eV": 3.34, "ionisation_energy_hse06_eV": 7.61, "electron_affinity_hse06_eV": 2.83, "gap_at_face_eV": 3.47, "tensile_surface_stress_averaged_over_directions_N_per_m": 1.3, "outer_atoms_move_out_from_slab_middle_A": {"O": -0.04}, "moment_within_spheres_of_topmost_atoms_μB": {"Gd": 6.88}, "their_moment_within_spheres_in_the_crystal_μB": {"Gd": 6.88}}, "ground_state": {"method": "r²SCAN", "program": "dft", "energy_above_hull_meV_per_atom": 30, "magnetic_order": "ferrimagnetic", "kind_of_order_is_decided_in_this_method": false}, "notes_on_the_results": {"notes": ["The remaining notes are on the crystal's structure and ground state.", "The crystal lies 30 meV per atom above another structure of this formula, one from the Materials Project in space group Fd-3m.", "The magnetic order is undecided, since the lowest states are too close to rank with confidence.", "The gap depends on the order: in r²SCAN and on the same k-points, another state, with opposed spins and no net moment, has a gap that is 0.11 eV wider."]}, "run_times": {"this_property": ["The learned potential PET-OMat, first guess at the structure, which DFT may not use (22 atoms): 13 s on 4 vCPUs (AMD EPYC).", "The learned potential PET-OMat, screening and relaxations of candidate slabs, 6 runs: from 10 s (at most 96 atoms) to 7.8 min (at most 96 atoms, 13 faces) on 16 vCPUs, summing to 23 min.", "r²SCAN relaxation in a fixed cell, 6 runs (spin-polarised, cell with vacuum): from 25 s (22 atoms, 15 k-points, 7 steps) to 9.4 min (198 atoms, 3 k-points, 10 steps) on 16 vCPUs (AMD EPYC), summing to 23 min.", "r²SCAN single point, 13 runs (spin-polarised): from 17 s (22 atoms, 24 k-points, cell with vacuum) to 9.3 min (132 atoms, 6 k-points, cell with vacuum) on 16 vCPUs, summing to 29 min.", "r²SCAN single point (22 atoms, 12 k-points, spin-polarised, cell with vacuum): 39 s on 4 vCPUs (Intel Xeon).", "r²SCAN single point, 2 runs (spin-polarised): 3.0 min (44 atoms, 480 k-points) and 14 min (132 atoms, 40 k-points, cell with vacuum) on 32 vCPUs (AMD EPYC).", "r²SCAN single point with band energies, 3 runs (spin-polarised, cell with vacuum): from 97 s (44 atoms, 24 k-points, bands at 33 k-points) to 17 min (198 atoms, 4 k-points, bands at 14 k-points) on 16 vCPUs (AMD EPYC), summing to 25 min.", "r²SCAN single point with band energies (22 atoms, 36 k-points, bands at 1 k-point, spin-polarised): 28 s on 4 vCPUs (AMD EPYC).", "HSE06 single point with band energies (22 atoms, 36 k-points, bands at 4 k-points, spin-polarised): 61 s on 16 vCPUs (AMD EPYC).", "HSE06 single point, 2 runs (spin-polarised, cell with vacuum): 64 s (22 atoms, 12 k-points) and 2.9 min (66 atoms, 3 k-points) on 16 vCPUs (AMD EPYC).", "HSE06 single point (132 atoms, 3 k-points, spin-polarised, cell with vacuum): 14 min on 32 vCPUs (Intel Xeon).", "Together these used 44 vCPU-hours.", "These runs were for 4 cuts of its faces together."]}}